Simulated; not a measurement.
{"formula": "Cs8Bi2Te", "space_group": "Immm", "property": "refractive index and optical absorption", "method": {"name": "r²SCAN+rVV10 by independent particles, moved to HSE06's gap, without excitons, local fields, phonons or spin–orbit coupling", "program": "dft", "known_error": "In our tests on 54 crystals with direct gaps over 1.2 eV, it missed the refractive index measured below the gap by 3% on average, while Abbe numbers were about a quarter too high, and absorption near the edge was often only half the measured."}, "notes": ["If p, d or f levels of Bi and Te form a band edge, spin–orbit coupling mixes them, which can brighten a weak or forbidden transition, though not one that parity forbids, and can shrink the spread between polarisations.", "The onsets share the error of HSE06's gap. In our tests on 56 compounds of Tl, Pb or Bi, HSE06 without spin–orbit coupling missed the measured gap by 0.5 eV on average, and was usually too wide.", "The remaining notes are on the crystal's structure and ground state.", "The ground state's two gaps alone don't show whether spin–orbit coupling has inverted the bands.", "Without spin–orbit coupling, the gap in r²SCAN+rVV10 of a compound of Pb, Bi or Po can be far wider than the real one, as it is in PbTe and Bi₂Te₃.", "With spin–orbit coupling a gap in r²SCAN+rVV10 is usually too narrow, unless the bands are inverted, so it needn't be nearer the real one than the gap without."], "caution": "Some of these results are doubtful; see the notes after them.", "values": {"refractive_index_at_long_wavelengths": 2.54, "electronic_permittivity": 6.46, "refractive_index_at_589_nm": 3.01, "refractive_index_at_589_nm_by_polarisation": {"along a": 3.0, "along b": 3.23, "along c": 2.98}, "birefringence_at_long_wavelengths": 0.064, "birefringence_at_589_nm": 0.251, "abbe_number": null, "onset_of_direct_absorption_at_1_per_μm_eV": 1.28, "onset_above_band_gap_eV": 0.45, "onset_of_direct_absorption_at_10_per_μm_eV": 1.95, "direct_absorption_at_589_nm_per_μm": 18, "efficiency_of_an_ideal_solar_cell_0.5_μm_thick_by_direct_absorption_percent": 19.1}, "structure": {"cell": {"a": 6.407, "b": 9.148, "c": 19.274}, "sites": [["Cs", "4g", 0, 0.2711, 0], ["Cs", "4i", 0, 0, 0.1797], ["Cs", "8l", 0, 0.2353, 0.3493], ["Bi", "4j", 0.5, 0, 0.319], ["Te", "2b", 0, 0.5, 0.5]], "relaxed_in": "r²SCAN+rVV10", "starting_structure": "a calculated one from the Alexandria database"}, "ground_state": {"method": "r²SCAN+rVV10", "program": "dft", "energy_above_hull_meV_per_atom": 5, "magnetic_order": "none"}, "notes_on_the_results": {"notes": ["Every transition is moved up by 0.25 eV, which makes the least direct gap 1.10 eV, as in HSE06. The band gap in HSE06 is 0.83 eV, and without phonons nothing is absorbed between the two.", "The transition across r²SCAN+rVV10's least direct gap, at Γ, is weak: its Kane energy 2|p|²/m is 0.58 eV, as a mean over polarisations (1.7 along a, 0.00 along b and 0.00 along c). The first transition at that point whose mean Kane energy is 1 eV or more lies 0.32 eV higher.", "Some polarisation reaches 1 per μm at 1.13 eV, and at 1.34 eV all of them do, a spread of 0.21 eV. By axis, it is first reached at 1.13 eV along a, 1.31 eV along b and 1.34 eV along c.", "Up to 8 eV, the mean ε₂, smoothed by 0.1 eV, has a peak of 8.7 at 2.8 eV.", "Light of 589 nm lies above the direct gap, so the index there is the real part of a complex one, which we haven't tested and which can change fast with the wavelength. The mean index doesn't rise from 656 nm to 486, where it is 3.17 and 3.06, so it has no Abbe number.", "Sunlight (AM1.5G) offers 52.9 mA/cm² above the band gap of 0.83 eV, of which a film 500 nm thick on a mirror, with no reflection at its front, absorbs 38.6 by direct transitions. With only the radiative loss of a perfect absorber with that gap, a film's efficiency would be 19.1%.", "Spin–orbit coupling, which is left out, narrows the least direct gap by 0.34 eV, and may move the onsets by as much. A solar cell's efficiency could be far from this one.", "Spin–orbit coupling may invert these bands, which would make this spectrum's edge false."]}, "run_times": {"this_property": ["HSE06 single point with band energies (11 atoms, 36 k-points, bands at 4 k-points): 46 s on 32 vCPUs (Intel Xeon).", "r²SCAN+rVV10 single point with independent-particle optics (11 atoms, 64 k-points, 32-point k-mesh for the optics, 150 bands, k·p interpolation between the k-points): 52 s on 4 vCPUs (AMD EPYC).", "r²SCAN+rVV10 single point with independent-particle optics (11 atoms, 64 k-points, 1 k-point for the optics, 22 empty bands): 35 s on 4 vCPUs (AMD EPYC).", "Together these used 30 vCPU-minutes."]}}